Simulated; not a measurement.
{"formula": "Rb3CdH5", "space_group": "I4/mcm", "property": "refractive index and optical absorption", "method": {"name": "r²SCAN by independent particles, moved to HSE06's gap, without excitons, local fields, phonons or spin–orbit coupling", "program": "dft", "known_error": "In our tests on 54 crystals with direct gaps over 1.2 eV, it missed the refractive index measured below the gap by 3% on average, while Abbe numbers were about a quarter too high, and absorption near the edge was often only half the measured."}, "notes": ["Coordinates of k are in the reciprocal axes of the conventional cell.", "The remaining notes are on the crystal's structure and ground state.", "The gap in r²SCAN is typically 20 to 30% too narrow, by our tests."], "values": {"refractive_index_at_long_wavelengths": 1.7, "electronic_permittivity": 2.89, "refractive_index_at_589_nm": 1.75, "refractive_index_at_589_nm_by_polarisation": {"across c": 1.74, "along c": 1.76}, "birefringence_at_long_wavelengths": 0.02, "birefringence_at_589_nm": 0.024, "abbe_number": 22, "onset_of_direct_absorption_at_1_per_μm_eV": 4.25, "onset_above_band_gap_eV": 0.09, "onset_of_direct_absorption_at_10_per_μm_eV": 5.1, "direct_absorption_at_589_nm_per_μm": 0, "efficiency_of_an_ideal_solar_cell_0.5_μm_thick_by_direct_absorption_percent": 0.0}, "structure": {"cell": {"a": 7.958, "c": 12.14}, "sites": [["Rb", "4a", 0, 0, 0.25], ["Rb", "8h", 0.1797, 0.6797, 0], ["Cd", "4b", 0, 0.5, 0.25], ["H", "4c", 0, 0, 0], ["H", "16l", 0.1295, 0.6295, 0.3409]], "relaxed_in": "r²SCAN", "starting_structure": "a calculated one from the Alexandria database"}, "ground_state": {"method": "r²SCAN", "program": "dft", "energy_above_hull_meV_per_atom": 0, "magnetic_order": "none"}, "notes_on_the_results": {"notes": ["Every transition is moved up by 0.58 eV, which makes the least direct gap 4.24 eV, as in HSE06. The band gap in HSE06 is 4.16 eV, and without phonons nothing is absorbed between the two.", "The transition across r²SCAN's least direct gap, at a point near k = (0.17, 0, 0), is weak: its Kane energy 2|p|²/m is 0.43 eV, as a mean over polarisations (0.64 across c and 0.00 along c). The first transition at that point whose mean Kane energy is 1 eV or more lies 0.29 eV higher.", "Some polarisation reaches 1 per μm at 4.24 eV, and at 4.38 eV all of them do, a spread of 0.14 eV. By axis, it is first reached at 4.24 eV across c and 4.38 eV along c.", "Up to 11 eV, the mean ε₂, smoothed by 0.1 eV, has a peak of 4.9 at 6.2 eV.", "The onsets share the error of HSE06's gap. In our tests on crystals other than halides to which it gave 4 to 6 eV, HSE06 missed 14 measured band gaps by 0.4 eV on average, nearly always too narrow, and 28 edges of absorption by as much, either way."]}, "run_times": {"this_property": ["HSE06 single point with band energies (18 atoms, 16 k-points, bands at 4 k-points): 13 s on 16 vCPUs (AMD EPYC).", "r²SCAN single point with independent-particle optics (18 atoms, 75 k-points, 125 bands, k·p interpolation between the k-points): 42 s on 4 vCPUs (Intel Xeon).", "r²SCAN single point with independent-particle optics (18 atoms, 75 k-points, 1 k-point for the optics, 38 empty bands): 20 s on 4 vCPUs (Intel Xeon).", "Together these used 7.6 vCPU-minutes."]}}